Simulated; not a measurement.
{"step": "Ni(CH2CHCH2)(Cp)* → Ni(cyclo[CCHCHCHCH])(CH2CHCH2)* + H*", "covered_by": "Ni*, 18 in the cell, or 15.6 a nm²", "abbreviations": {"Cp": "cyclopentadienyl, C5H5"}, "face": "NiSi₂(111)", "about": "Part of a network of reactions for the thermal atomic layer deposition of NiSi2 on itself. The slab was cut from the crystal at rev-vdW-DF2's lattice (a = 5.437 Å), and is 10.9 Å thick, with its lowest 50% of atoms held and Si outermost. In rev-vdW-DF2 it had the lowest surface energy of 18 endings of 9 low-index faces that aren't polar, each in its smallest cell, at chemical potentials midway between those of the film's equilibria with its two neighbouring solids. In rev-vdW-DF2's tests of this slab with Cl, CO and an adatom, a finer k-mesh than the energies' moved an energy of adsorption by up to 0.02 eV (2.5%), a wider cell (where the site was the same) by 0.009 eV (1.1%), and more held layers by 0.01 eV (1.2%), where the percentages are of those energies' mean size.", "method": "Plane-wave PAW DFT in our DFT code. rev-vdW-DF2 made the structures and vibrations, from starts that learned potentials proposed, and r²SCAN+rVV10, optB88-vdW and RPBE are single points on those structures. optB88-vdW is close kin to rev-vdW-DF2, so their agreement shows little. RPBE has no dispersion, so it binds large fragments too weakly, to the slab and to each other. A star marks what is adsorbed. Energies are electronic, with no zero-point energy unless they say so. PET-MAD ran with D3 dispersion. The slab is Ni36Si72, with its lowest 54 atoms held, in a cell of 1.15 nm² by 30 Å, with a dipole correction. Its k-mesh is 2×2 shifted for structures and 3×3 shifted for energies, which are extrapolated from a Gaussian smearing of 0.2 eV. Each energy had a search for lower electronic states. rev-vdW-DF2's also tested for a magnet, and the other methods have spin only where it found one. But r²SCAN+rVV10, which favours magnets, was tried with spin on this layer in any case. In a bond or a structure the slab's atoms are marked (s) and the layer's (l), and z is from the slab's highest atom under the layer alone. Atoms count as bonded within 1.22 times the sum of their covalent radii plus 0.1 Å, and hollows of different stacking aren't told apart. Wavenumbers are with the slab held still, so by the reduced mass the stretch of a bond to one of its atoms is too low, by up to about half where that atom is much the lighter. The layer is held still too, so the stretch of a heavy atom's bond to one of its light atoms can be several times too low. The layer serves as the surface. Its atoms stay near their places in the lowest arrangement found in which all touch the slab, and none of the slab's moves by over about 1.8 Å. Each energy is taken against that layer alone. Whatever the equation names is added to the whole layer. Whether such a layer would form, or last at a process's temperature, isn't tested here. Each reactant and product is at its lowest found, in a cell of its own with the whole layer. But Ni(CH2CHCH2)(Cp)* was sought by landing the free molecule, so a lower form may lie behind a barrier. A path may pass through such a form, and the values still count from the given one.", "the_layer_alone_in_rev-vdW-DF2": {"copies_by_their_bonds": {"Ni to 3 Ni and 4 Si": 9, "Ni to 1 Ni and 3 Si": 9}, "contacts_of_bonding_length_between_copies": {"Ni–Ni": 27}, "it_rebuilds_the_face": "It moves atoms of the slab by up to about 1.4 Å."}, "search": "The learned potential PET-MAD began 18 scans and 40 guesses with the bonds half made, and refined the lowest. DFT tried 3 of its lowest paths, and a lower one may exist. Moves between sites are taken to be faster than the step.", "known_errors": ["Against 15 barriers of small molecules on Ru, Rh, Ir and NiAl, derived from measurements (three are those of functionals that match molecular beams, one of them RPBE), the mean absolute error was 0.41 eV (46% of the mean size) in rev-vdW-DF2, 0.50 (55%) in r²SCAN+rVV10, 0.35 (39%) in optB88-vdW and 0.16 (18%) in RPBE. On average rev-vdW-DF2 put the 7 from the gas 0.56 eV (77%) too low, the 5 splittings on the surface 0.29 eV (31%) too low and the 3 recombinations 0.28 eV (22%) too high. In rev-vdW-DF2, 29 differences between them of over 0.2 eV (0.87 on average) were 58% off, and 86% had the right sign. So rev-vdW-DF2 missed our pass mark (0.2 eV and 25%, with differences under 50% off and 85% right in sign). RPBE met it. Trends between faces are barely tested. No measured case had a halogen, a precursor or a large ligand, or was on Mo or a silicide.", "In all 26 whole reactions that were checked against tabulated enthalpies (of metal halides, carbonyls and RuO₄), all four methods put the way from the gaseous precursor to the film too far uphill, by a mean 1.6 to 1.9 eV a molecule (47% to 57% of the mean size). Their spread doesn't show this error, and how it's shared among the steps is unknown.", "That check is of clean faces. Among spectators only two values were checked, water's binding among O on Ru and CO's barrier to burning among O on Rh (with 0.44 of a layer, against the measured 0.5), and the mean absolute error was 0.18 eV (20% of the mean size) in rev-vdW-DF2, 0.33 (37%) in r²SCAN+rVV10, 0.18 (21%) in optB88-vdW and 0.27 (30%) in RPBE. These are too few for a pass.", "A lower arrangement may exist. A fragment that is no step's reactant has seldom had such a start.", "Of 161 random states and tops on covered faces, a search twice as long from another seed found one lower by over 0.1 eV for 29 (18%), by 1.12 eV at most, and only a higher one for 25. It found one for 1 of the 2 that had none.", "In 14 random cases with no spin in the narrower cells, VASP's r²SCAN+rVV10 gave the saddles' heights over their two ends within 0.008 eV of this program's on average (1.0% of their mean size), and 0.04 eV at worst."], "outcome": "The top is a saddle that was converged on DFT's forces, with a negative curvature along its mode. DFT relaxations from its two sides gave the structures before and after it. Those could stop at 0.05 eV/Å, so either may be a shelf and no true minimum.", "top_above_the_reactants_eV": {"covered": {"r²SCAN+rVV10": 1.04, "RPBE": 1.02}}, "top_above_the_free_molecule_eV": {"covered": {"rev-vdW-DF2": -1.44, "r²SCAN+rVV10": -1.78, "optB88-vdW": -1.27, "RPBE": 0.68, "range": "2.46 eV, 190% of their mean size (0.51 eV without RPBE)", "signs": "differ, but only by RPBE's"}, "clean": {"rev-vdW-DF2": -0.73, "r²SCAN+rVV10": -0.84, "optB88-vdW": -0.82, "RPBE": 0.73}}, "rise_of_the_top_from_the_clean_face_eV": {"r²SCAN+rVV10": -0.94, "optB88-vdW": -0.45, "RPBE": -0.05, "signs": "agree"}, "rates": {"about": "By transition-state theory, at kT/h over the highest in free energy of the top and the two sides, with no tunnelling, diffusion or count of equivalent paths. Where two fragments meet, a constant is per site, and is to be multiplied by both coverages. The adsorbate's atoms vibrate harmonically on a rigid slab, with imaginary modes and those under 50 cm⁻¹ raised to that, which understates the entropy of what is loosely bound. They leave out the layer's own vibrations and the entropy of its arrangements. The products apart have no energy here, so no rise to them is counted.", "°C": [200, 300, 400], "forward": {"rev-vdW-DF2_zero_point_change_to_the_top_eV": -0.14, "rev-vdW-DF2_prefactor_over_the_top_at_300_°C_per_s": "1.4e+13", "log10_rate_constant_per_s": {"rev-vdW-DF2": [3.6, 5.4, 6.6], "r²SCAN+rVV10": [3.5, 5.2, 6.5], "optB88-vdW": [3.6, 5.3, 6.6], "RPBE": [3.7, 5.4, 6.6], "range": [0.2, 0.2, 0.1], "range_without_RPBE": [0.1, 0.2, 0.1]}}, "from_the_gas": {"about": "Of an ideal gas that is trapped at every collision, and then either leaves or takes this step, on 15 sites a nm².", "collisions_per_site_and_s_at_10_Pa": [6300.0, 5700.0, 5300.0], "log10_chance_per_collision": {"rev-vdW-DF2": [0.0, 0.0, 0.0], "r²SCAN+rVV10": [0.0, 0.0, 0.0], "optB88-vdW": [0.0, 0.0, 0.0], "RPBE": [-10.7, -9.6, -8.9], "range": [10.7, 9.6, 8.9], "range_without_RPBE": [0.0, 0.0, 0.0]}}}, "in_rev-vdW-DF2": {"apart": {"Ni(CH2CHCH2)(Cp)*": "Ni to 4 Ni and 1 Si; C to 1 Ni (×6); H to 1 Ni", "H*": "H to 1 Ni and 1 Si"}, "along_the_path": {"before": {"eV_against_the_top_on_the_structures_mesh": -0.67, "parting_C10–H11_Å": 1.13, "bonded": "Ni to 3 Ni and 2 Si; C to 1 Ni (×5); H to 1 Ni"}, "top": {"eV_against_the_top_on_the_structures_mesh": 0.0, "parting_C10–H11_Å": 2.11, "bonded": "Ni to 3 Ni and 1 Si; C to 1 Ni (×4); C to 1 Ni and 1 Si; H to 1 Ni"}, "after": {"eV_against_the_top_on_the_structures_mesh": -0.07, "parting_C10–H11_Å": 2.45, "bonded": "Ni to 3 Ni and 1 Si; C to 1 Ni (×4); C to 1 Ni and 1 Si; H to 1 Ni and 1 Si"}}, "at_the_top": {"bonds_to_the_slab_Å": {"Ni1–Si(s)": [2.35], "Ni1–Ni(l)": [2.39, 2.5, 2.62], "C2–Ni(l)": [2.0], "C7–Ni(l)": [2.17], "C10–Ni(l)": [1.92], "C10–Si(s)": [2.37], "H11–Ni(l)": [1.47], "C12–Ni(l)": [2.09], "C18–Ni(l)": [2.1]}, "own_bonds_Å": {"Ni1–C5": 2.06, "C2–C5": 1.5, "Ni1–C7": 2.08, "C5–C7": 1.42, "C10–C12": 1.45, "Ni1–C14": 2.1, "C12–C14": 1.45, "Ni1–C16": 2.28, "C14–C16": 1.42, "C10–C18": 1.46, "C16–C18": 1.44}, "bader_charge_e": -0.76, "bader_charges_e": {"Ni1": 0.25, "C2": -0.18, "C5": -0.07, "C7": -0.22, "C10": -0.26, "C12": -0.14, "C14": -0.12, "C16": -0.11, "C18": -0.14}, "work_function_eV": {"the_layer_alone": 4.96, "with_it": 4.23}, "wavenumbers_cm-1": "132i 68 79 94 136 171 182 189 226 234 259 272 301 319 338 361 369 448 527 578 588 638 698 712 759 782 817 824 856 873 926 951 969 985 1015 1035 1052 1116 1121 1184 1243 1276 1324 1333 1362 1370 1405 1896 2706 2878 2979 3001 3050 3051 3066 3103 3122", "structure_Å": "Ni1 0.00 0.00 1.95; C2 2.55 1.56 2.58; H3 2.86 2.57 2.90; H4 3.26 0.82 2.97; C5 1.17 1.26 3.08; H6 1.16 0.80 4.07; C7 -0.03 1.93 2.71; H8 0.08 2.88 2.13; H9 -0.85 1.97 3.43; C10 -0.48 -3.32 1.85; H11 -0.88 -5.38 2.01; C12 0.73 -2.69 2.35; H13 1.67 -3.24 2.45; C14 0.35 -1.62 3.25; H15 1.01 -1.22 4.02; C16 -1.07 -1.53 3.26; H17 -1.67 -0.93 3.94; C18 -1.60 -2.55 2.40; H19 -2.59 -2.99 2.52; Si(s) 1.37 0.63 0.15; Ni(l) -0.53 -0.38 -0.59; Ni(l) 1.30 -1.67 0.63; Ni(l) -0.55 1.90 0.61; Ni(l) 3.23 1.77 0.71; Si(s) -0.54 -2.68 -0.43; Ni(l) -0.56 -4.83 0.69; Ni(l) -2.31 -1.59 0.67"}}, "notes": ["Ni(CH2CHCH2)(Cp)* is bound differently on the clean face (Ni to 1 Si; C to 1 Si), so the two faces' values are of unlike states."], "run_times": ["a search for a fragment's layers with the learned potential PET-MAD (135 atoms): 3,081 s on 16 vCPUs (AMD EPYC).", "anneals by molecular dynamics, and relaxations with a learned potential, and not DFT (126 atoms): 50 s on one shared H100.", "relaxations with a learned potential, and not DFT (126 atoms): 1 s on one shared H100.", "rev-vdW-DF2 relaxation of a slab in our DFT code, 3 runs (126 atoms): 96 to 209 s each on 16 vCPUs (AMD EPYC).", "rev-vdW-DF2 single point on a slab in our DFT code, with a search for lower electronic states, 4 runs (126 to 145 atoms): 41 to 895 s each on 16 vCPUs (AMD EPYC, Intel Xeon).", "a search for a fragment's poses with the learned potential PET-MAD (145 atoms): 2,109 s on 16 vCPUs (Intel Xeon).", "a search for a step's saddles with the learned potential PET-MAD (145 atoms): 1,034 s on 16 vCPUs (AMD EPYC).", "rev-vdW-DF2 search for a saddle and its ends in our DFT code, with the learned potential PET-MAD choosing the steps (145 atoms): 1,699 s on 16 vCPUs (AMD EPYC).", "r²SCAN+rVV10 single point on a slab in our DFT code, with a search for lower electronic states, 2 runs (126 to 145 atoms): 234 to 452 s each on 16 vCPUs (AMD EPYC, Intel Xeon).", "optB88-vdW single point on a slab in our DFT code, with a search for lower electronic states, 2 runs (126 to 145 atoms): 110 to 164 s each on 16 vCPUs (Intel Xeon).", "RPBE single point on a slab in our DFT code, with a search for lower electronic states, 2 runs (126 to 145 atoms): 60 to 228 s each on 16 vCPUs (AMD EPYC, Intel Xeon).", "r²SCAN+rVV10 single point on a slab in our DFT code, with a search for lower electronic states, 2 runs (126 to 145 atoms): 412 to 729 s each on 32 vCPUs (AMD EPYC, Intel Xeon).", "rev-vdW-DF2 force constants of an adsorbate by finite differences in our DFT code, 4 runs (145 atoms): 544 to 1,008 s each on 16 vCPUs (AMD EPYC, Intel Xeon)."]}